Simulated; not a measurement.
{"formula": "BSe", "space_group": "R3m", "property": "band gap", "method": {"name": "HSE06, without phonons or spin–orbit coupling, but for the values that name the coupling", "program": "dft", "known_error": "In our tests on 150 semiconductors to which it gave 1 to 4 eV, HSE06 missed the measured gap by 0.3 eV on average, and was up to about 1 eV too narrow in ionic ones."}, "notes": ["HSE06's band edges were sought on its k-mesh, at points where the ground state's bands lie at or near their edges, and where its own levels pointed to a narrower gap. So a place that symmetry doesn't fix is usually taken from those bands, and is only rough.", "Coordinates of k are in the reciprocal axes of the conventional cell."], "structure": {"cell": {"a": 3.237, "c": 21.529}, "sites": [["B", "3a", 0, 0, 0], ["B", "3a", 0, 0, 0.0794], ["Se", "3a", 0, 0, 0.2898], ["Se", "3a", 0, 0, 0.4562]], "relaxed_in": "r²SCAN+rVV10", "starting_structure": "a calculated one from the Alexandria database"}, "values": {"band_gap_eV": 2.64, "gap_type": "indirect", "valence_top_at": "zone-boundary point k = (0, 0, 1.5)", "conduction_bottom_at": "near k = (0.33, 0, 0)", "least_direct_gap_eV": 3.96, "least_direct_gap_at": "near k = (0, 0.14, 1.48)", "band_gap_with_spin_orbit_eV": 2.61}, "ground_state": {"method": "r²SCAN+rVV10", "program": "dft", "energy_above_hull_meV_per_atom": 30, "band_gap_eV": 2.03, "magnetic_order": "none"}, "notes_on_the_results": {"notes": ["The gap with spin–orbit coupling is HSE06's, less the 0.03 eV that the coupling takes from the gap in r²SCAN on this structure.", "The remaining notes are on the crystal's structure and ground state.", "The crystal's relaxation began in space group Cm with 4 atoms in the primitive cell, and ended within 0.03 Å of the higher symmetry of space group R3m.", "The crystal lies 30 meV per atom above another structure of this formula, one from our own calculations in space group C2/m."]}, "run_times": {"this_property": ["HSE06 single point with band energies (4 atoms, 147 k-points, bands at 9 k-points): 13 s on 16 vCPUs (AMD EPYC).", "r²SCAN single point, 2 runs (4 atoms): 6 s (147 k-points) and 11 s (576 k-points) on 4 vCPUs (AMD EPYC).", "r²SCAN single point with band energies, 3 runs (4 atoms, 147 k-points): from 5 s (bands at 30 k-points) to 14 s (bands at 234 k-points) on 4 vCPUs (AMD EPYC), summing to 26 s.", "r²SCAN+SOC single point with band energies (4 atoms, 147 k-points, with a search for the band edges over many further k-points): 7 s on 16 vCPUs (AMD EPYC).", "Together these used 8.2 vCPU-minutes.", "Of these, the runs added for a study of the band edges with spin–orbit coupling (methods run: r²SCAN, r²SCAN+SOC) used 4.7 vCPU-minutes.", "A calculation may also rest on runs that weren't added for it."]}}